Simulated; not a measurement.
{"formula": "Rb2Pb2O3", "space_group": "I2_13", "property": "effective masses", "method": {"name": "r²SCAN without spin–orbit coupling or phonons, as the bare bands' conductivity masses, averaged over each edge's carriers at 300 K", "program": "The DFT code and BoltzTraP2 26.3.1", "known_error": "Without spin–orbit coupling, masses in compounds of Tl, Pb, Bi, Po or At can be far off, and in our tests on two lead chalcogenides were about four times the measured ones or more."}, "notes": ["The distance to the next band is the least at one k-point, among the states within 0.1 eV of the edge.", "Spin–orbit coupling on its heavy atoms can change the masses markedly.", "Coordinates of k are in the reciprocal axes of the conventional cell.", "The remaining notes are on the crystal's structure and ground state.", "The gap in r²SCAN is typically 20 to 30% too narrow, by our tests.", "With spin–orbit coupling a gap in r²SCAN is usually too narrow, so it needn't be nearer the real one than the gap without."], "caution": "The crystal's structure or ground state is in some doubt; see the notes after the results.", "values": {"electron_mass_mₑ": 0.73, "electron_density_of_states_mass_mₑ": 2.6, "effective_density_of_conduction_states_at_300_K_per_cm3": 1.1e+20, "conduction_bottom_at": "near k = (0.8, 0, 0)", "distance_to_the_next_conduction_band_eV": 0.0, "hole_mass_mₑ": 0.4, "hole_density_of_states_mass_mₑ": 0.38, "effective_density_of_valence_states_at_300_K_per_cm3": 5.9e+18, "valence_top_at": "H", "distance_to_the_next_valence_band_eV": 1.2}, "structure": {"cell": {"a": 8.766}, "sites": [["Rb", "8a", 0.0157, 0.0157, 0.0157], ["Pb", "8a", 0.2475, 0.2475, 0.2475], ["O", "12b", 0.2724, 0, 0.25]], "relaxed_in": "r²SCAN", "starting_structure": "a calculated one from the Materials Project"}, "ground_state": {"method": "r²SCAN", "program": "dft", "energy_above_hull_meV_per_atom": 0, "magnetic_order": "none"}, "notes_on_the_results": {"notes": ["The remaining notes are on the crystal's structure and ground state.", "Learned potentials relaxed some other structures of this formula and put them higher, and DFT didn't calculate them, so one may still be lower."]}, "run_times": {"this_property": ["r²SCAN single point with band energies, 2 runs (14 atoms, 3×3×3 k-mesh): 7 s (bands at 1 k-point) and 12 s (bands at 18 k-points) on 4 vCPUs.", "r²SCAN single point with band energies, 5 runs (14 atoms, 3×3×3 k-mesh): from 14 s (bands at 249 k-points) to 27 s (bands at 320 k-points) on 16 vCPUs (AMD EPYC), summing to 1.7 min.", "BoltzTraP2, band interpolation and Boltzmann transport (14 atoms, 5 bands, 607 irreducible k-points): 10 s on 4 vCPUs (Intel Xeon).", "Together these used 30 vCPU-minutes."]}}